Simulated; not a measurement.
{"formula": "CaAl2(NH2)8", "space_group": "Pc", "property": "relaxed structure and formation energy", "method": {"name": "r²SCAN+rVV10", "program": "dft", "known_error": "On layered crystals in our tests, it missed measured formation enthalpies by 0.08 eV per atom and volumes by 1.9% on average. Its competing phases and elements may have used any of our builds. Put on one zero, their energies agreed within 0.13 meV per atom in nine of ten, but about one magnetic run in fifty ended in another state."}, "notes": ["A learned potential took the relaxation's first steps, and DFT finished it. No distortion of lower symmetry was looked for, except any that an order of spins or orbitals brings, so the crystal may be unstable against one.", "The hull is built from a list of measured and predicted phases of these elements, in the same method. Most of those were relaxed by a learned potential and then loosely by DFT, which in a few left the potential's cell as it was.", "The formation energy leaves out zero-point energy, which matters with so much hydrogen, and in our tests those of compounds rich in N–H bonds lay 0.06 to 0.19 eV per atom below their measured enthalpies.", "A label such as Al1 counts that element's sites, in the structure's order.", "The formation energy is relative to fcc Ca, fcc Al, N₂ molecules and H₂ molecules.", "Our list of phases has no other structure of this formula, so none was compared.", "The gap in r²SCAN+rVV10 is typically 20 to 30% too narrow, by our tests."], "values": {"formation_energy_eV_per_atom": -0.643, "energy_above_hull_meV_per_atom": 6, "cohesive_energy_eV_per_atom": 3.81, "band_gap_eV": 3.72, "gap_is_direct": true, "least_direct_gap_eV": 3.72, "density_g_per_cm3": 1.56, "volume_Å3_per_atom": 8.77, "magnetic_order": "none", "dimensions_of_bonding": 2, "is_polar": true, "nearest_neighbours_Å": {"N–H": 1.01, "Al–N": 1.85, "Ca–N": 2.52}, "neighbours": {"Ca": "7 N at 2.52 to 2.67 Å", "Al1 and Al2": "4 N at 1.85 to 1.87 Å [AlN₄ tetrahedron, angles 103 to 114°]", "N1, N2, N3, N4, N6, N7 and N8": "2 H at 1.01 to 1.02 Å (104 to 108° apart), 1 Al at 1.85 to 1.87 Å and 1 Ca at 2.52 to 2.67 Å", "N5": "2 H at 1.01 Å (108° apart) and 1 Al at 1.85 Å", "H1, H11, H13 and H14": "1 N at 1.01 Å, facing 1 N at 2.76 to 2.82 Å (N–H···N 129 to 157°, beyond van der Waals contact)", "H2, H3, H5, H6, H8, H9, H10, H12 and H16": "1 N at 1.01 to 1.02 Å, facing 1 N at 2.52 to 2.71 Å (N–H···N 113 to 166°)", "H4 and H7": "1 N at 1.01 to 1.02 Å, facing 1 N at 3.08 Å (N–H···N 139 to 158°, beyond van der Waals contact)", "H15": "1 N at 1.02 Å, facing 1 N at 2.34 Å (N–H···N 164°)"}, "shortest_distances_of_other_pairs_Å": {"Ca–Al": 3.21}, "lowest_mixture_of_other_formulas": [{"formula": "NH3", "space_group": "P2_13", "share_of_atoms": 0.593, "formation_energy_eV_per_atom": -0.365, "structure_is_from": "the Materials Project"}, {"formula": "Ca(NH2)2", "space_group": "P2_1/c", "share_of_atoms": 0.259, "formation_energy_eV_per_atom": -0.711, "structure_is_from": "the Materials Project"}, {"formula": "AlN", "space_group": "P6_3mc", "share_of_atoms": 0.148, "formation_energy_eV_per_atom": -1.678, "structure_is_from": "the Materials Project"}], "energy_above_that_mixture_meV_per_atom": 6}, "structure": {"cell": {"a": 6.295, "b": 6.187, "c": 12.162, "beta": 90.59}, "sites": [["Ca", "2a", -0.0023, 0.1694, 0.0012], ["Al", "2a", 0.045, 0.0595, 0.258], ["Al", "2a", 0.5473, 0.424, 0.0393], ["N", "2a", 0.0274, 0.3304, 0.1951], ["N", "2a", 0.0716, 0.1328, 0.6401], ["N", "2a", 0.2591, 0.0326, 0.3637], ["N", "2a", 0.2859, 0.4434, 0.9652], ["N", "2a", 0.5627, 0.4174, 0.6679], ["N", "2a", 0.6103, 0.1385, 0.0772], ["N", "2a", 0.7757, 0.49, 0.4534], ["N", "2a", 0.8015, 0.0206, 0.8332], ["H", "2a", 0.1518, 0.4341, 0.1996], ["H", "2a", 0.1972, 0.4276, 0.4886], ["H", "2a", 0.2125, 0.2117, 0.6333], ["H", "2a", 0.2824, 0.4486, 0.8816], ["H", "2a", 0.3294, 0.1711, 0.3903], ["H", "2a", 0.378, 0.0743, 0.8508], ["H", "2a", 0.493, 0.47, 0.7377], ["H", "2a", 0.5174, 0.0235, 0.0415], ["H", "2a", 0.5548, 0.254, 0.6664], ["H", "2a", 0.614, 0.1063, 0.1592], ["H", "2a", 0.697, 0.0924, 0.3592], ["H", "2a", 0.7166, 0.1454, 0.8012], ["H", "2a", 0.765, 0.4839, 0.3702], ["H", "2a", 0.8503, 0.3518, 0.4767], ["H", "2a", 0.8929, 0.4206, 0.2016], ["H", "2a", 0.9585, 0.2503, 0.6408]], "relaxed_in": "r²SCAN+rVV10", "before_relaxation": {"source": "a calculated one from the Open Quantum Materials Database", "space_group": "Pc", "cell": {"a": 6.213, "b": 6.13, "c": 12.005, "beta": 90.41}, "sites": [["Ca", "2a", 0, 0.1665, 0], ["Al", "2a", 0.0458, 0.0613, 0.257], ["Al", "2a", 0.5477, 0.419, 0.0412], ["N", "2a", 0.0266, 0.3352, 0.1938], ["N", "2a", 0.0772, 0.1352, 0.638], ["N", "2a", 0.2625, 0.0336, 0.3646], ["N", "2a", 0.286, 0.4468, 0.964], ["N", "2a", 0.5638, 0.4257, 0.6742], ["N", "2a", 0.6102, 0.129, 0.0774], ["N", "2a", 0.7775, 0.4891, 0.4529], ["N", "2a", 0.7972, 0.0204, 0.8324], ["H", "2a", 0.1527, 0.4412, 0.1993], ["H", "2a", 0.1933, 0.4244, 0.4888], ["H", "2a", 0.2237, 0.2108, 0.6319], ["H", "2a", 0.2846, 0.4528, 0.8789], ["H", "2a", 0.3289, 0.1757, 0.3935], ["H", "2a", 0.3876, 0.068, 0.8474], ["H", "2a", 0.4874, 0.4824, 0.7433], ["H", "2a", 0.5158, 0.0143, 0.0392], ["H", "2a", 0.553, 0.2598, 0.6731], ["H", "2a", 0.6133, 0.0936, 0.1609], ["H", "2a", 0.6901, 0.0939, 0.3593], ["H", "2a", 0.713, 0.1508, 0.8021], ["H", "2a", 0.7642, 0.4818, 0.368], ["H", "2a", 0.8534, 0.3489, 0.4773], ["H", "2a", 0.8875, 0.4246, 0.2014], ["H", "2a", 0.966, 0.2582, 0.6411]]}}, "notes_on_the_results": {"notes": ["Through its 7 N, Ca shares edges with 3 Al, and a corner with 1 Al. Through its 4 N, Al1 shares edges with 2 Ca. Through its 4 N, Al2 shares an edge with 1 Ca, and a corner with 1 Ca.", "The strongest bonds, judged by their lengths, form layers, and the shortest contact between those is H–H at 2.03 Å. Between atoms other than H it is N–N at 3.40 Å.", "No moments survive from a start with parallel spins.", "The band gap is direct, at Γ."]}, "run_times": {"relaxation_and_ground_state": ["The learned potential PET-MAD, first guess at the structure, which DFT may not use (54 atoms): 32 s on 4 vCPUs (AMD EPYC).", "r²SCAN+rVV10 single point (54 atoms, 18 k-points, spin-polarised): 18 s on 16 vCPUs (Intel Xeon).", "r²SCAN+rVV10 relaxation, 2 runs (54 atoms): 24 s (18 k-points, 9 steps) and 39 s (90 k-points, 2 steps) on 16 vCPUs (Intel Xeon).", "r²SCAN+rVV10 single point with band energies, 2 runs (54 atoms, 18 k-points): 13 s (bands at 5 k-points) and 34 s (bands at 73 k-points) on 16 vCPUs (Intel Xeon).", "Together these used 36 vCPU-minutes."]}}